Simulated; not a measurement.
{"formula": "BaMnSe3", "space_group": "C2/c", "property": "band gap", "method": {"name": "HSE06, without phonons or spin–orbit coupling", "program": "dft", "known_error": "In our tests on 44 magnetic insulators of 3d metals, HSE06 missed the measured gap, mostly an edge of absorption, by 0.7 eV on average, and was usually too wide."}, "notes": ["Whether the gap is direct is judged in the zone of the magnetic cell, which is twice as large as the crystal's primitive cell and folds its bands.", "HSE06 can hold up moments and open a false gap in a compound that is really a metal, as many with one d electron or a mixed valence are.", "The remaining notes are on the crystal's structure and ground state.", "r²SCAN+rVV10 can choose the wrong magnetic order, or give one to a crystal that really has none."], "caution": "The crystal's structure or ground state is in some doubt; see the notes after the results.", "structure": {"cell": {"a": 6.941, "b": 11.936, "c": 6.115, "beta": 97.02}, "sites": [["Ba", "4e", 0, 0.3297, 0.25], ["Mn", "4a", 0, 0, 0], ["Se", "4e", 0, 0.8345, 0.25], ["Se", "8f", 0.2476, 0.0797, 0.2839]], "relaxed_in": "r²SCAN+rVV10", "starting_structure": "a calculated one from the Alexandria database"}, "values": {"band_gap_eV": 0.18, "gap_type": "indirect", "least_direct_gap_eV": 0.22}, "ground_state": {"method": "r²SCAN+rVV10", "program": "dft", "energy_above_hull_meV_per_atom": 26, "band_gap_eV": 0.06, "magnetic_order": "antiferromagnetic"}, "notes_on_the_results": {"notes": ["The remaining notes are on the crystal's structure and ground state.", "The crystal's relaxation began in space group C2/m with 10 atoms in the primitive cell, and didn't keep that symmetry.", "Calculated moments can open a gap as narrow as this crystal's in one that is really a metal, as r²SCAN's do in TaSe₂, though a real gap may also be wider."]}, "run_times": {"this_property": ["HSE06 single point with band energies, 5 runs (20 atoms, 18 k-points, spin-polarised): from 73 s (bands at 7 k-points) to 1.7 min (bands at 15 k-points) on 32 vCPUs (AMD EPYC), summing to 7.3 min.", "PBEsol+U single point, 6 runs (20 atoms, 6 k-points, spin-polarised): 12 to 15 s each on 4 vCPUs (AMD EPYC), summing to 84 s.", "PBEsol+U search for the lowest filling of the orbitals (20 atoms, 6 k-points, spin-polarised, light settings): 31 s on 4 vCPUs (AMD EPYC).", "HSE06 single point with band energies (20 atoms, 18 k-points, bands at 9 k-points, spin-polarised): 12 min on 32 vCPUs (AMD EPYC).", "Together these used 11 vCPU-hours."]}}